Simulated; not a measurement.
{"fragment": "Al(CH3)2Cl", "formula": "AlC2H6Cl", "covered_by": "acac*, 4 in the cell, or 2.5 a nm²", "abbreviations": {"acac": "acetylacetonate, C5H7O2"}, "face": "RuAl(100)", "about": "Part of a network of reactions for the thermal atomic layer deposition of RuAl on itself. The slab was cut from the crystal at rev-vdW-DF2's lattice (a = 2.993 Å), and is 8.8 Å thick, with its lowest 57% of atoms held and Al outermost. In rev-vdW-DF2 it had the lowest surface energy of 8 endings of 5 low-index faces that aren't polar, each in its smallest cell, at chemical potentials midway between those of the film's equilibria with its two neighbouring solids. In rev-vdW-DF2's tests of this slab with Cl, CO and an adatom, a finer k-mesh than the energies' moved an energy of adsorption by up to 0.02 eV (0.9%), a wider cell (where the site was the same) by 0.02 eV (0.9%), and more held layers by 0.02 eV (1.2%), where the percentages are of those energies' mean size.", "method": "Plane-wave PAW DFT in our DFT code. rev-vdW-DF2 made the structures and vibrations, from starts that learned potentials proposed, and r²SCAN+rVV10, optB88-vdW and RPBE are single points on those structures. optB88-vdW is close kin to rev-vdW-DF2, so their agreement shows little. RPBE has no dispersion, so it binds large fragments too weakly, to the slab and to each other. A star marks what is adsorbed. Energies are electronic, with no zero-point energy unless they say so. PET-MAD ran with D3 dispersion. The slab is Al72Ru54, with its lowest 72 atoms held, in a cell of 1.61 nm² by 30 Å, with a dipole correction. Its k-mesh is 2×2 shifted for structures and 3×3 for energies, which are extrapolated from a Gaussian smearing of 0.2 eV. Each energy had a search for lower electronic states. rev-vdW-DF2's also tested for a magnet, and the other methods have spin only where it found one. In a bond or a structure the slab's atoms are marked (s) and the layer's (l), and z is from the slab's highest atom under the layer alone. Atoms count as bonded within 1.22 times the sum of their covalent radii plus 0.1 Å, and hollows of different stacking aren't told apart. Wavenumbers are with the slab held still, so by the reduced mass the stretch of a bond to one of its atoms is too low, by up to about half where that atom is much the lighter. The layer is held still too, so the stretch of a heavy atom's bond to one of its light atoms can be several times too low. The layer's copies are spectators, and whatever the equation names is added to them. Every structure has that same count, which stay whole on the slab but are arranged anew, and its energy is taken against the layer alone, as its own search arranged it, which needn't be the lowest way. What is added can squeeze the spectators into the rest of a small cell, which can cost more than on a wide face at this coverage. Only a metal atom that is added, bare or in a complex, may bond to spectators, and not if one of its ligands is their like. Any other bond to one counts as another species, and so as another step. Whether such a layer would form, or last at a process's temperature, isn't tested here.", "the_layer_alone_in_rev-vdW-DF2": {"copies_by_their_bonds": {"O to 1 Al (×2)": 3, "C to 1 Al; O to 1 Al (×2)": 1}}, "known_errors": ["Against 9 binding energies of H, O and small molecules on Ru, Rh and Ir, derived from measurements, the mean absolute error was 0.33 eV (29% of the mean size) in rev-vdW-DF2, 0.49 (43%) in r²SCAN+rVV10, 0.33 (29%) in optB88-vdW and 0.29 (25%) in RPBE. In rev-vdW-DF2, all of them were too strong. RPBE's error is mostly that of NH₃ and two alkanes, which it binds too weakly or not at all. In rev-vdW-DF2, 7 differences between them of over 0.2 eV (0.61 on average) were 25% off, and 100% had the right sign. So rev-vdW-DF2 missed our pass mark (0.2 eV and 25%, with differences under 50% off and 85% right in sign). Trends between faces are barely tested. No measured case had a halogen, a precursor or a large ligand, or was on Mo or a compound.", "In all 26 whole reactions that were checked against tabulated enthalpies (of metal halides, carbonyls and RuO₄), all four methods put the way from the gaseous precursor to the film too far uphill, by a mean 1.6 to 1.9 eV a molecule (47% to 57% of the mean size). Their spread doesn't show this error, and how it's shared among the steps is unknown.", "That check is of clean faces. Among spectators only two values were checked, water's binding among O on Ru and CO's barrier to burning among O on Rh (with 0.44 of a layer, against the measured 0.5), and the mean absolute error was 0.18 eV (20% of the mean size) in rev-vdW-DF2, 0.33 (37%) in r²SCAN+rVV10, 0.18 (21%) in optB88-vdW and 0.27 (30%) in RPBE. These are too few for a pass.", "A lower arrangement may exist. A fragment that is no step's reactant has seldom had such a start.", "Of 161 random states and tops on covered faces, a search twice as long from another seed found one lower by over 0.1 eV for 29 (18%), by 1.12 eV at most, and only a higher one for 25. It found one for 1 of the 2 that had none.", "In 14 random cases with no spin in the narrower cells, VASP's r²SCAN+rVV10 gave the saddles' heights over their two ends within 0.008 eV of this program's on average (1.0% of their mean size), and 0.04 eV at worst."], "search": "The learned potential PET-MAD relaxed 56 starts, and then 48 changes to the lowest. The starts brought the free molecule down onto the layer or into a hole in it, or took its poses from the clean face, so a lower form may lie behind a barrier. Some were set aside, as a spectator broke up (2 starts). Another learned potential relaxed the lowest again. DFT relaxed 6 of the proposed structures. The given state is from one that was taken from the path of a step.", "reaction": "Al(CH3)2Cl(g) → Al(CH3)2Cl*", "its_energy_eV": {"covered": {"rev-vdW-DF2": -1.84, "r²SCAN+rVV10": -2.1, "optB88-vdW": -2.05, "RPBE": -0.14, "range": "1.96 eV, 128% of their mean size (0.26 eV without RPBE)", "signs": "agree"}, "clean": {"rev-vdW-DF2": -1.77, "r²SCAN+rVV10": -1.95, "optB88-vdW": -1.79, "RPBE": -0.88}}, "rise_from_the_clean_face_eV": {"rev-vdW-DF2": -0.06, "r²SCAN+rVV10": -0.15, "optB88-vdW": -0.26, "RPBE": 0.74, "range": "1.00 eV, 331% of their mean size (0.20 eV without RPBE)", "signs": "differ, but only by RPBE's"}, "entrance": "PET-MAD pressed the molecule through the layer onto the slab and lifted it off in several ways, and DFT relaxed only the highest point of the lowest one or two, with the height of its centre held and springs that keep its bonds from stretching far, which can raise it. A point whose layer then moved by over 0.8 Å is passed over, so the easiest way in may be lower. It lay 3.8 Å from the slab, and at -0.96 eV against the free molecule in rev-vdW-DF2. So no clear barrier over the gas was seen, but the potential may hide one further in. In rev-vdW-DF2 it takes 0.8 eV/Å to hold it there, so it's on a steep slope, and the top lies elsewhere. The layer moved by up to 0.8 Å in that relaxation, so a point further in may lie higher.", "in_rev-vdW-DF2": {"bonded": "Cl to 1 Al; Al to a spectator's O", "bonded_on_the_clean_face": "Al to 4 Al and 1 Ru; C to 1 Al; Cl to 1 Al", "bonds_to_the_slab_Å": {"Cl10–Al(s)": [2.5]}, "own_bonds_Å": {"Al1–C2": 1.97, "Al1–C6": 1.97, "Al1–Cl10": 2.33}, "bader_charge_e": -0.06, "bader_charges_e": {"Al1": 2.36, "C2": -0.69, "C6": -0.69, "Cl10": -0.88}, "work_function_eV": {"the_layer_alone": 2.97, "with_it": 3.1}, "wavenumbers_cm-1": "60 71 90 122 156 162 174 191 207 269 296 353 566 590 618 666 684 702 1141 1181 1375 1404 1407 1410 2864 2916 2962 2976 3002 3006", "to_the_nearest_spectators_Å": ["Al1–O(l) 1.81", "Cl10–H(l) 2.69", "Cl10–H(l) 2.84"], "structure_Å": "Al1 0.00 0.00 3.05; C2 0.36 0.47 4.93; H3 -0.35 -0.08 5.58; H4 0.25 1.54 5.17; H5 1.37 0.16 5.25; C6 -0.51 -1.88 2.77; H7 -1.42 -2.05 2.16; H8 -0.73 -2.35 3.74; H9 0.34 -2.41 2.32; Cl10 -1.66 1.48 2.35; Al(s) -1.40 2.02 -0.07; O(l) 1.15 0.40 1.71; H(l) -2.84 3.14 4.12; H(l) -4.21 0.25 2.63"}, "notes": ["Some of the clean face's values are from a cell of another width.", "Al(CH3)2Cl* is bound differently on the clean face (Al to 4 Al and 1 Ru; C to 1 Al; Cl to 1 Al), so the two faces' values are of unlike states."], "run_times": ["a search for a fragment's layers with the learned potential PET-MAD (266 atoms): 10,473 s on 16 vCPUs (AMD EPYC).", "anneals by molecular dynamics, and relaxations with a learned potential, and not DFT (182 atoms): 135 s on one shared H100.", "relaxations with a learned potential, and not DFT, 2 runs (182 to 192 atoms): 2 s each on one shared H100.", "rev-vdW-DF2 relaxation of a slab in our DFT code, 10 runs (182 to 192 atoms): 322 to 1,521 s each on 16 vCPUs (AMD EPYC, Intel Xeon).", "rev-vdW-DF2 single point on a slab in our DFT code, with a search for lower electronic states, 3 runs (182 atoms): 80 to 609 s each on 16 vCPUs (AMD EPYC, Intel Xeon).", "a search for a fragment's poses with the learned potential PET-MAD (136 atoms): 870 s on 16 vCPUs (AMD EPYC).", "a search for a fragment's poses among spectators with the learned potential PET-MAD (192 atoms): 2,043 s on 16 vCPUs (Intel Xeon).", "r²SCAN+rVV10 single point on a slab in our DFT code, with a search for lower electronic states, 4 runs (182 to 192 atoms): 325 to 430 s each on 16 vCPUs (AMD EPYC, Intel Xeon).", "optB88-vdW single point on a slab in our DFT code, with a search for lower electronic states, 4 runs (182 to 192 atoms): 96 to 177 s each on 16 vCPUs (AMD EPYC, Intel Xeon).", "RPBE single point on a slab in our DFT code, with a search for lower electronic states, 4 runs (182 to 192 atoms): 75 to 376 s each on 16 vCPUs (AMD EPYC, Intel Xeon).", "a run of our DFT code that needed more memory, 3 runs (182 to 192 atoms): 300 to 533 s each on 16 vCPUs (AMD EPYC).", "rev-vdW-DF2 single point on a slab in our DFT code, with a search for lower electronic states, 3 runs (182 to 192 atoms): 257 to 399 s each on 32 vCPUs (AMD EPYC).", "rev-vdW-DF2 force constants of an adsorbate by finite differences in our DFT code, 2 runs (192 atoms): 1,359 to 1,519 s each on 16 vCPUs (Intel Xeon).", "rev-vdW-DF2 relaxation with a molecule's height held in our DFT code, with the learned potential PET-MAD choosing the steps, 2 runs (192 atoms): 225 to 366 s each on 16 vCPUs (AMD EPYC, Intel Xeon)."]}